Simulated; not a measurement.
{"defect": "interstitial O", "stack": "monoclinic HfO₂(010) between TiN(001) electrodes", "series": ["Interstitial O, in a stack of monoclinic HfO₂(010) between TiN(001) electrodes, by its depth", "Interstitial O inside the electrode, for monoclinic HfO₂ between electrodes, by the electrode"], "model": "The clean cell has 288 atoms and an area of 107 Å², with sides of 10.6 and 10.7 Å. It repeats the electrode and the oxide with no vacuum, so it's a shorted capacitor with two interfaces, whose outer planes of metal are 21.5 Å apart. The electrode is 5 atomic planes of rock-salt TiN(001). It's strained by +2.5% and −3.0% in the plane, to fit the oxide, which has r²SCAN's lattice. The oxide has its exact formula, with no further oxygen for the electrode. From interface 1 to 2, its planes of 8 cations have 12, 12, 16, 16, 16, 16, 13 and 11 O atoms before, between and after them. The electrode has drawn O outwards, so that the oxide's outer layers are rebuilt and have O vacancies of their own. The learned potential PET-MAD annealed its faces from 2200 K, with springs that kept the electrode whole and the layers from mixing. r²SCAN took the lowest of 3 such stacks, tried 14 local disturbances on it (none of the last round lowered it by over 0.06 eV), and relaxed its atoms and period. It is one model, and a real interface has many structures. ", "method": "Plane-wave PAW DFT, with waves that fade out about a cutoff of 510 eV and end at 561, a shifted 2×2×1 k-mesh and 0.2 eV of Gaussian smearing, extrapolated to none. The meta-GGA r²SCAN relaxed all the atoms. The screened hybrid HSE06, the meta-GGA LAK and the GGA PBEsol are single points on its structures. Each functional's last run had a search for lower electronic states, and a free spin unless a note says otherwise. A hybrid gives the oxide the widest gap of these, and is the least suited to the metal. The learned potential PET-MAD tried it in 14 voids of this region, and relaxed 50 more starts around the best. r²SCAN relaxed 5 of the resulting forms. Before r²SCAN's lowest form was chosen, another learned potential relaxed 64 distortions of the best so far, and r²SCAN relaxed 3 of the new forms that it gave. The lattice is the clean stack's. Every formation energy includes r²SCAN's step to a 4×4×1 mesh, which is +0.00 eV. The oxide's band edges are its bulk's in the same functional, lined up by the potential at its inner atoms. The cell is neutral, so any charge on the defect comes from the electrodes, whose Fermi level sets it. Every value is for this cell's 9.4 × 10¹³ defects per cm², with no correction to a lone defect. Inside the oxide that density favours smaller charges, lowers a positive defect's levels and raises a negative one's. No value has vibrations or temperature.", "known_errors": "Against 10 measured barriers for electrons, in stacks with stoichiometric interfaces, HSE06 was 1.34 eV off on average (42% of their size), mostly too low. That failed our check, as it did no better between like cases than predicting no change. Against 8 measured barriers for electrons, in stacks with oxidised interfaces, HSE06 was 0.80 eV off on average (25% of their size), mostly too low. That failed our check, as it did no better between like cases than predicting no change. A defect's shift of the barrier had the measured sign in 9 of 9 cases in HSE06, as a median over sites, though 7 of those medians were under 0.1 eV. No formation energy or size of a shift was checked. Where this model's barriers differ from a real gate's, a defect inside the oxide can take another charge there, and its energy differs by about its charge times that. In r²SCAN, doubling the cell's area (at one k-point) lowered the formation energies of charged defects inside the oxide by 0.07 to 0.21 eV in HfO₂ (four cases, averaging 3.5% of their mean size) and by 0.4 to 0.5 eV in SiO₂ (three, 23%). It moved two in amorphous Al₂O₃ by −0.1 and +0.7 eV, the second of which had rebuilt the small cell's glass, and two at an interface by up to 0.06 eV. A harder search, from other random starts, agreed within 0.02 eV in 22 of 23 sampled cases, and lowered one O vacancy in a glass by 1.4 eV (23%). Both used only PET-MAD. Further starts from another learned potential lowered 5 of 50 cases by over 0.1 eV, by a median of 0.4 eV (19%) and up to 4.8, and the method says whether this case had those. No search annealed, so a lower form can still be missed, above all in a glass.", "notes": ["The barrier's shift is this form's, and not the defect's in general. In r²SCAN another form is 0.05 eV higher, and at this cell's density shifts it by −0.21 eV instead of −0.01.", "The clean oxide has filled states of its own in its gap, 0.6 eV under the Fermi level in r²SCAN."], "conventions": "A formation energy exchanges atoms with O₂ molecules. Edges and peaks count from the Fermi level, and the near atoms' places from the defect, with z rising through the oxide from interface 1 to 2. The barrier runs from the Fermi level to the oxide's conduction edge. The bands' shift fades towards a far electrode because the two are shorted. The barrier's shift follows that of the bands back to the nearer interface, and a positive one raises the electrode's effective work function.", "formation_energy_eV": {"HSE06": 0.37, "LAK": 0.26, "r²SCAN": 0.09, "PBEsol": -0.05}, "shift_of_that_barrier_eV": {"HSE06": 0.0, "LAK": -0.01, "r²SCAN": -0.01, "PBEsol": -0.01}, "agreement_of_the_functionals": {"formation_energy": "within 0.05 eV of zero in some, with a spread of 0.42 eV, or 218% of its mean size", "shift_of_the_barrier": "within 0.02 eV of zero in all, with a spread of 0.01 eV"}, "relaxed_structure": {"r²SCAN": {"bonds_angstrom": {"O289": {"Ti65": 2.09, "Ti93": 2.14, "Ti94": 2.16, "Ti87": 2.16, "Ti86": 2.22}}, "new_bonds_between_host_atoms_angstrom": {"N81–N101": 1.4, "N81–Ti105": 2.13, "N81–Ti112": 2.04}, "broken_bonds_angstrom": {"Ti65–N81": 4.33, "N81–Ti87": 3.15, "N81–Ti93": 3.26, "N81–Ti94": 4.16, "Ti86–N101": 3.0}, "largest_move_of_a_host_atom_angstrom": {"within 5 Å": 2.32, "beyond": 0.36}, "near_atoms_angstrom": {"O289": [0.0, 0.0, 0.0], "Ti65": [0.0, 0.02, -2.09], "Ti93": [2.1, -0.4, 0.14], "Ti94": [-0.3, -2.13, 0.12], "Ti87": [-2.11, 0.46, 0.15], "Ti86": [0.31, 2.2, 0.04], "N81": [0.23, 1.56, 1.95], "Ti113": [-0.03, -0.2, 2.84], "N60": [2.05, -0.39, -1.97], "N61": [-0.31, -2.07, -1.97], "N82": [-2.36, -1.65, 0.12], "N54": [-2.05, 0.44, -1.99], "N80": [2.37, 1.7, 0.14], "N53": [0.31, 2.12, -2.01], "N90": [1.75, -2.49, 0.15], "N108": [2.02, -0.42, 2.26], "N109": [-0.3, -2.06, 2.24]}}}, "other_minima_without_the_electronic_search": {"r²SCAN": [{"eV_higher": 0.05, "bonded_to": "five Ti"}, {"eV_higher": 1.76, "bonded_to": "four Ti"}, {"eV_higher": 1.82, "bonded_to": "four Ti"}]}, "electrons": {"HSE06": {"oxide_edges_nearest_the_defect_in_the_clean_stack_eV": {"valence": -4.67}, "bader_charges": {"O289": -1.43, "Ti65": 1.89, "Ti93": 1.87, "Ti94": 1.86, "Ti87": 1.86, "Ti86": 1.86}, "their_changes_from_the_clean_stack": {"Ti65": 0.02, "Ti93": 0.01, "Ti94": 0.01, "Ti87": 0.01, "Ti86": 0.03}, "spin_on_the_near_atoms_muB": 0.0, "shift_of_the_oxide's_bands_eV_by_distance_from_that_interface": {"5 Å": 0.01, "8 Å": 0.0, "11 Å": 0.02, "14 Å": 0.02, "17 Å": 0.02}}, "LAK": {"oxide_edges_nearest_the_defect_in_the_clean_stack_eV": {"valence": -3.98}, "bader_charges": {"O289": -1.42, "Ti65": 1.91, "Ti93": 1.89, "Ti94": 1.89, "Ti87": 1.89, "Ti86": 1.89}, "their_changes_from_the_clean_stack": {"Ti65": 0.02, "Ti93": 0.01, "Ti94": 0.0, "Ti87": 0.01, "Ti86": 0.03}, "spin_on_the_near_atoms_muB": 0.0, "shift_of_the_oxide's_bands_eV_by_distance_from_that_interface": {"5 Å": 0.0, "8 Å": 0.0, "11 Å": 0.01, "14 Å": 0.02, "17 Å": 0.02}}, "r²SCAN": {"oxide_edges_nearest_the_defect_in_the_clean_stack_eV": {"valence": -3.81}, "bader_charges": {"O289": -1.4, "Ti65": 1.84, "Ti93": 1.83, "Ti94": 1.82, "Ti87": 1.82, "Ti86": 1.82}, "their_changes_from_the_clean_stack": {"Ti65": 0.02, "Ti93": 0.01, "Ti94": 0.01, "Ti87": 0.01, "Ti86": 0.03}, "spin_on_the_near_atoms_muB": 0.0, "shift_of_the_oxide's_bands_eV_by_distance_from_that_interface": {"5 Å": 0.0, "8 Å": 0.0, "11 Å": 0.01, "14 Å": 0.02, "17 Å": 0.02}}, "PBEsol": {"oxide_edges_nearest_the_defect_in_the_clean_stack_eV": {"valence": -3.33}, "bader_charges": {"O289": -1.34, "Ti65": 1.74, "Ti93": 1.73, "Ti94": 1.72, "Ti87": 1.73, "Ti86": 1.72}, "their_changes_from_the_clean_stack": {"Ti65": 0.02, "Ti93": 0.02, "Ti94": 0.01, "Ti87": 0.02, "Ti86": 0.03}, "spin_on_the_near_atoms_muB": 0.0, "shift_of_the_oxide's_bands_eV_by_distance_from_that_interface": {"5 Å": 0.0, "8 Å": -0.01, "11 Å": 0.01, "14 Å": 0.01, "17 Å": 0.01}}}, "run_times": ["survey of an interstitial's places with the learned potential PET-MAD (289 atoms): 107 s on 16 vCPUs (AMD EPYC).", "search of the defect's forms with the learned potential PET-MAD (289 atoms): 526 s on 16 vCPUs (AMD EPYC).", "relaxation with r²SCAN, 10 runs (288 to 289 atoms): 193 to 706 s each on 16 vCPUs (AMD EPYC).", "single point with r²SCAN, 4 runs (288 to 289 atoms): 289 to 1,052 s each on 32 vCPUs (AMD EPYC).", "relaxations with a learned potential, and not DFT (289 atoms): 16 s on one shared H100.", "single point with HSE06, 2 runs (288 to 289 atoms): 215 to 312 s each on one H200.", "single point with LAK, 2 runs (288 to 289 atoms): 1,003 to 1,045 s each on 32 vCPUs (AMD EPYC, Intel Xeon).", "single point with PBEsol, 2 runs (288 to 289 atoms): 452 to 705 s each on 32 vCPUs (AMD EPYC)."]}